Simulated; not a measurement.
{"formula": "VW3Se8", "space_group": "P-6m2", "property": "dielectric response", "method": {"name": "PBEsol+U (U = 2.4 eV on V and 6.2 eV on W) perturbation theory, at 0 K", "program": "dft", "known_error": "In our tests of PBEsol on magnetic insulators, nearly all with a U, the electronic permittivity was typically 17% above the measured one (17 crystals, whose mean errors ran from 5 to 40%), and the static one typically 15% off, mostly too high, and at worst by about 43% (19, many measured at room temperature), but no tested crystal was made of layers or chains."}, "notes": ["HSE06, or a U, can also open a gap in a crystal that is really a metal, and an insulator's response then doesn't apply to it.", "The remaining notes are on the crystal's structure and ground state.", "r²SCAN+rVV10 can give a metal moments that are too large, or that the real one lacks, and can choose the wrong order."], "caution": "Some of these results are doubtful; see the notes after them.", "structure": {"cell": {"a": 3.31, "c": 26.272}, "sites": [["V", "1a", 0, 0, 0], ["W", "1d", "1/3", "2/3", 0.5], ["W", "2h", "1/3", "2/3", 0.2466], ["Se", "2g", 0, 0, 0.4368], ["Se", "2h", "1/3", "2/3", 0.0604], ["Se", "2i", "2/3", "1/3", 0.1833], ["Se", "2i", "2/3", "1/3", 0.3098]], "relaxed_in": "r²SCAN+rVV10", "starting_structure": "a calculated one, made by putting other elements into a structure from the Materials Project or the Crystallography Open Database and relaxing it with the learned potential PET-OMat"}, "values": {"static_permittivity": null, "electronic_permittivity": null, "ionic_permittivity": null, "refractive_index": null, "principal_refractive_indices": null, "birefringence": null, "reflectance_below_the_gap": null, "electronic_polarisability_Å3_per_formula_unit": null, "static_permittivity_tensor": null, "electronic_permittivity_tensor": null, "born_charges_e": null, "infrared_active_frequencies_cm-1": null, "permittivity_that_each_adds": null, "other_optical_frequencies_cm-1": null, "highest_polar_longitudinal_frequency_cm-1": null}, "ground_state": {"method": "r²SCAN+rVV10", "program": "dft", "energy_above_hull_meV_per_atom": 6, "magnetic_order": "ferromagnetic", "kind_of_order_is_decided_in_this_method": false}, "notes_on_the_results": {"notes": ["No permittivity is given. In r²SCAN+rVV10 the gap is under 0.3 eV, so the crystal was relaxed again in PBEsol+U, with a U of 2.4 eV on V and 6.2 eV on W. These results are for that crystal, and the structure that is given is the one from which it began. The new cell is 1.2% larger. In PBEsol+U the crystal has no gap, so it screens a steady field completely.", "The crystal has no gap in r²SCAN+rVV10, and a separate run found one of 0.16 eV in HSE06. That gap is without spin–orbit coupling, which could narrow or close it.", "The remaining notes are on the crystal's structure and ground state.", "The magnetic order is undecided, since the lowest states are too close to rank with confidence.", "The V ions lie on a symmetry axis and, by a rough count from the net moment, may have their d level partly filled, and no run started from a Jahn–Teller distortion that alternates from ion to ion. So r²SCAN+rVV10 could have missed a gap that needs such a distortion, or an order of the orbitals or charges.", "The ground state's bands, in r²SCAN+rVV10, touch or overlap only slightly, and that functional can close a real gap."]}, "run_times": {"this_property": ["r²SCAN+U+rVV10 single point, 8 runs (12 atoms, spin-polarised): from 12 s (36 k-points, light settings) to 36 s (49 k-points) on 4 vCPUs (Intel Xeon), summing to 2.9 min.", "r²SCAN+U+rVV10 search for the lowest filling of the orbitals, 2 runs (12 atoms, 25 k-points, spin-polarised, light settings): 57 to 64 s each on 4 vCPUs (Intel Xeon).", "r²SCAN+U+rVV10 relaxation, 3 runs (12 atoms, spin-polarised): from 30 s (162 k-points, 5 steps) to 38 s (242 k-points, 5 steps) on 16 vCPUs (Intel Xeon), summing to 1.7 min.", "PBEsol+U single point, 8 runs (12 atoms, spin-polarised): from 9 s (36 k-points, light settings) to 33 s (49 k-points) on 4 vCPUs (Intel Xeon), summing to 2.6 min.", "PBEsol+U search for the lowest filling of the orbitals, 2 runs (12 atoms, 25 k-points, spin-polarised, light settings): 43 s to 3.7 min each on 4 vCPUs (Intel Xeon).", "PBEsol+U relaxation, 2 runs (12 atoms, spin-polarised): 64 s (450 k-points, 4 steps) and 91 s (242 k-points, 10 steps) on 16 vCPUs (Intel Xeon).", "PBEsol+U single point with band energies, 2 runs (12 atoms, 450 k-points, spin-polarised): 28 s (bands at 106 k-points) and 78 s (bands at 304 k-points) on 16 vCPUs (Intel Xeon).", "PBEsol+U single point with band energies, 4 runs (12 atoms, 450 k-points, spin-polarised): from 62 s (bands at 8 k-points) to 87 s (bands at 14 k-points) on 4 vCPUs, summing to 4.8 min.", "Together these used 2.7 vCPU-hours."]}}